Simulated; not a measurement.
{"material": "GaN/In₀.₂₅Ga₀.₇₅N on GaN(0001)", "family": "junctions of wurtzite nitrides and oxides", "design": {"substrate": "GaN", "face": "0001", "first": "GaN", "second": "In0.25Ga0.75N"}, "junction": "GaN/In₀.₂₅Ga₀.₇₅N on GaN(0001)", "substrate": "GaN", "face": "0001", "method": "VASP. Each layer is strained to the substrate's lattice and relaxed in r²SCAN+rVV10. Its band edges are HSE06's, plus the shift that spin–orbit coupling gives the valence edge in r²SCAN. A superlattice of the two, relaxed in r²SCAN, lines them up. An alloy's conduction edge is the centre of its lowest unfolded valley.", "check_against_measurements": {"summary": "Against ten measured wurtzite junctions, all with GaN or ZnO as one side, changes in the barrier for holes were worse than predicting none. That comes from ScAlN on GaN, which missed a second-hand value (Jin et al., 2020, as quoted by Lonergan et al., 2026) by 0.79 eV. Our DFT code gives the same barrier within 0.01, and the cause is unchecked. Scandium was left out of these rules after that was seen. The other nine missed by 0.07 on average, where their measured barriers average only 0.11 and none is over 0.25, so they miss the bar too. Of four barriers for electrons, two came out at about half the measured value, and one at over twice it. Larger barriers are unchecked, and the gaps weren't scored.", "properties": {"barrier for electrons": {"bar": "missed, with only four measured junctions against the six needed, which were 0.18 eV off on barriers that average 0.33", "least_change_taken_as_resolved": "0.35 eV"}, "barrier for holes": {"bar": "missed, with an error in a change of 0.25 eV, or 0.09 without one junction with scandium, where predicting no change has 0.17 and the bar is half of that", "least_change_taken_as_resolved": "0.35 eV"}}, "failed": {"barrier for holes, counting one junction with scandium, which was then left out of the family": "an error in a change of 0.25 eV, against a bar of 0.09 and 0.17 for predicting no change"}}, "limits": "The atoms are at rest and the interfaces abrupt. Each layer is taken as coherent and uniform, whether or not it could be grown so. This method's gaps are mostly too small, by up to about 0.3 eV in cubic III–V compounds, 0.5 in cubic II–VI ones and 0.9 in ZnO, so it can close a narrow gap that is really open. On this polar face the layers' polarisation gives them fields. The barriers are the steps at the interfaces, without those. An alloy's small cell can split its top valence bands without any strain, which lifts its valence edge. The small cell also mixes the valleys, so the conduction edge can lie 0.3 eV above the cell's lowest level, and is then uncertain by about 0.1. The line-up is the mean over two cuts of the alloy's cell, of which the first is shown.", "definition": "A barrier is the step in energy that a carrier meets in passing from the first layer into the second, as the mean of the superlattice's two interfaces. For electrons it is the second layer's conduction edge less the first's, and for holes the first layer's valence edge less the second's.", "barriers_eV": {"HSE06": {"electrons": -0.66, "holes": -0.273}, "HSE06 with spin–orbit coupling": {"electrons": -0.66, "holes": -0.267}}, "alignment_as_calculated": "of type I, with both carriers in the second layer, though its smaller barrier is near enough to zero for the method's error to change the type", "fields_along_0001_in_the_superlattices_layers_MV_per_cm": [3.0, -2.5], "first_layer": {"material": "GaN", "cell": "four atoms", "unstrained_a_by_Vegards_law_A": 3.182, "mean_strain_in_plane_percent": 0.0, "strain_along_growth_axis_percent": -0.0, "mean_tensile_stress_in_plane_GPa": 0.0, "mean_bond_lengths_A": {"Ga–N": 1.947}, "band_gap_eV": {"HSE06": 3.224, "HSE06 with spin–orbit coupling": 3.223}, "HSE06_valleys_above_conduction_edge_eV": {"Γ": [-0.0], "U": [2.18, 2.18, 2.18], "K": [3.11], "M": [3.15, 3.15, 3.15]}, "r2SCAN_splitting_of_top_two_valence_bands_eV": 0.004, "structure_before_relaxing": {"cell_A": [[3.182, 0.0, 0.0], [-1.591, 2.756, 0.0], [0.0, 0.0, 5.181]], "symbols": ["Ga", "N", "Ga", "N"], "positions_A": [[0.0, 1.837, 1.295], [0.0, 1.837, 3.238], [1.591, 0.919, 3.886], [1.591, 0.919, 0.648]]}, "structure_after_relaxing": {"cell_A": [[3.182, 0.0, 0.0], [-1.591, 2.756, 0.0], [0.0, 0.0, 5.181]], "symbols": ["Ga", "N", "Ga", "N"], "positions_A": [[0.0, 1.837, 1.291], [0.0, 1.837, 3.243], [1.591, 0.919, 3.881], [1.591, 0.919, 0.652]]}}, "second_layer": {"material": "In0.25Ga0.75N", "cell": "one special quasirandom structure of 32 atoms", "unstrained_a_by_Vegards_law_A": 3.272, "mean_strain_in_plane_percent": -2.75, "strain_along_growth_axis_percent": 1.76, "mean_tensile_stress_in_plane_GPa": -11.3, "mean_bond_lengths_A": {"Ga–N": 1.941, "In–N": 2.091}, "band_gap_eV": {"HSE06": 2.291, "HSE06 with spin–orbit coupling": 2.295}, "HSE06_valleys_above_conduction_edge_eV": {"Γ": [0.0], "U": [2.46, 2.48, 2.5], "K": [3.32], "M": [3.79, 3.77, 3.75]}, "r2SCAN_splitting_of_top_two_valence_bands_by_strain_and_the_cells_low_symmetry_eV": 0.06, "structure_before_relaxing": {"cell_A": [[6.364, 0.0, 0.0], [-3.182, 5.511, 0.0], [0.0, 0.0, 10.807]], "symbols": ["In", "N", "Ga", "N", "Ga", "N", "Ga", "N", "Ga", "N", "In", "N", "Ga", "N", "Ga", "N", "Ga", "N", "Ga", "N", "In", "N", "Ga", "N", "Ga", "N", "Ga", "N", "In", "N", "Ga", "N"], "positions_A": [[0.0, 1.837, 1.351], [0.0, 1.837, 3.377], [1.591, 0.919, 4.053], [1.591, 0.919, 0.675], [0.0, 1.837, 6.755], [0.0, 1.837, 8.781], [1.591, 0.919, 9.456], [1.591, 0.919, 6.079], [-1.591, 4.593, 1.351], [-1.591, 4.593, 3.377], [0.0, 3.674, 4.053], [0.0, 3.674, 0.675], [-1.591, 4.593, 6.755], [-1.591, 4.593, 8.781], [0.0, 3.674, 9.456], [0.0, 3.674, 6.079], [3.182, 1.837, 1.351], [3.182, 1.837, 3.377], [4.773, 0.919, 4.053], [4.773, 0.919, 0.675], [3.182, 1.837, 6.755], [3.182, 1.837, 8.781], [4.773, 0.919, 9.456], [4.773, 0.919, 6.079], [1.591, 4.593, 1.351], [1.591, 4.593, 3.377], [3.182, 3.674, 4.053], [3.182, 3.674, 0.675], [1.591, 4.593, 6.755], [1.591, 4.593, 8.781], [3.182, 3.674, 9.456], [3.182, 3.674, 6.079]]}, "structure_after_relaxing": {"cell_A": [[6.364, 0.0, 0.0], [-3.182, 5.511, 0.0], [0.0, 0.0, 10.816]], "symbols": ["In", "N", "Ga", "N", "Ga", "N", "Ga", "N", "Ga", "N", "In", "N", "Ga", "N", "Ga", "N", "Ga", "N", "Ga", "N", "In", "N", "Ga", "N", "Ga", "N", "Ga", "N", "In", "N", "Ga", "N"], "positions_A": [[0.011, 1.839, 1.371], [0.015, 1.752, 3.454], [1.587, 0.896, 4.066], [1.681, 0.868, 0.589], [-0.005, 1.801, 6.788], [-0.013, 1.817, 8.795], [1.587, 0.901, 9.476], [1.512, 0.854, 6.037], [-1.591, 4.611, 1.321], [-1.661, 4.658, 3.257], [-0.009, 3.709, 4.134], [-0.014, 3.78, 0.599], [-1.618, 4.591, 6.794], [-1.625, 4.585, 8.777], [-0.028, 3.674, 9.468], [-0.079, 3.624, 6.241], [3.17, 1.821, 1.355], [3.172, 1.826, 3.349], [4.78, 0.911, 4.021], [4.679, 0.882, 0.64], [3.192, 1.852, 6.786], [3.179, 1.849, 8.911], [4.761, 0.922, 9.535], [4.866, 0.959, 5.95], [1.581, 4.603, 1.314], [1.665, 4.644, 3.268], [3.195, 3.693, 3.955], [3.185, 3.666, 0.703], [1.65, 4.601, 6.854], [1.603, 4.588, 8.963], [3.192, 3.671, 9.57], [3.291, 3.734, 5.893]]}}, "superlattice_before_relaxing": {"cell_A": [[6.364, 0.0, 0.0], [-3.182, 5.511, 0.0], [0.0, 0.0, 31.766]], "symbols": ["Ga", "N", "Ga", "N", "Ga", "N", "Ga", "N", "Ga", "N", "Ga", "N", "Ga", "N", "Ga", "N", "Ga", "N", "Ga", "N", "Ga", "N", "Ga", "N", "Ga", "N", "Ga", "N", "Ga", "N", "Ga", "N", "Ga", "N", "Ga", "N", "Ga", "N", "Ga", "N", "Ga", "N", "Ga", "N", "Ga", "N", "Ga", "N", "In", "N", "Ga", "N", "Ga", "N", "Ga", "N", "Ga", "N", "In", "N", "Ga", "N", "Ga", "N", "Ga", "N", "Ga", "N", "In", "N", "Ga", "N", "Ga", "N", "Ga", "N", "In", "N", "Ga", "N", "In", "N", "Ga", "N", "Ga", "N", "In", "N", "Ga", "N", "Ga", "N", "Ga", "N", "Ga", "N"], "positions_A": [[0.0, 1.837, 1.291], [-0.0, 1.837, 3.243], [1.591, 0.919, 3.881], [1.591, 0.919, 0.652], [0.0, 1.837, 6.471], [-0.0, 1.837, 8.423], [1.591, 0.919, 9.062], [1.591, 0.919, 5.833], [0.0, 1.837, 11.652], [-0.0, 1.837, 13.604], [1.591, 0.919, 14.243], [1.591, 0.919, 11.014], [-1.591, 4.593, 1.291], [-1.591, 4.593, 3.243], [-0.0, 3.674, 3.881], [0.0, 3.674, 0.652], [-1.591, 4.593, 6.471], [-1.591, 4.593, 8.423], [-0.0, 3.674, 9.062], [0.0, 3.674, 5.833], [-1.591, 4.593, 11.652], [-1.591, 4.593, 13.604], [-0.0, 3.674, 14.243], [0.0, 3.674, 11.014], [3.182, 1.837, 1.291], [3.182, 1.837, 3.243], [4.773, 0.919, 3.881], [4.773, 0.919, 0.652], [3.182, 1.837, 6.471], [3.182, 1.837, 8.423], [4.773, 0.919, 9.062], [4.773, 0.919, 5.833], [3.182, 1.837, 11.652], [3.182, 1.837, 13.604], [4.773, 0.919, 14.243], [4.773, 0.919, 11.014], [1.591, 4.593, 1.291], [1.591, 4.593, 3.243], [3.182, 3.674, 3.881], [3.182, 3.674, 0.652], [1.591, 4.593, 6.471], [1.591, 4.593, 8.423], [3.182, 3.674, 9.062], [3.182, 3.674, 5.833], [1.591, 4.593, 11.652], [1.591, 4.593, 13.604], [3.182, 3.674, 14.243], [3.182, 3.674, 11.014], [0.011, 1.839, 16.914], [0.015, 1.752, 18.997], [1.587, 0.896, 19.609], [1.681, 0.868, 16.132], [-0.005, 1.801, 22.331], [-0.013, 1.817, 24.337], [1.587, 0.901, 25.018], [1.512, 0.854, 21.58], [-1.591, 4.611, 16.864], [-1.661, 4.658, 18.799], [-0.009, 3.709, 19.676], [-0.014, 3.78, 16.142], [-1.618, 4.591, 22.337], [-1.625, 4.585, 24.319], [-0.028, 3.674, 25.01], [-0.079, 3.624, 21.783], [3.17, 1.821, 16.897], [3.172, 1.826, 18.891], [4.78, 0.911, 19.564], [4.679, 0.882, 16.182], [3.192, 1.852, 22.329], [3.179, 1.849, 24.453], [4.761, 0.922, 25.078], [4.866, 0.959, 21.492], [1.581, 4.603, 16.856], [1.665, 4.644, 18.81], [3.195, 3.693, 19.498], [3.185, 3.666, 16.246], [1.65, 4.601, 22.396], [1.603, 4.588, 24.505], [3.192, 3.671, 25.112], [3.291, 3.734, 21.436], [0.011, 1.839, 27.729], [0.015, 1.752, 29.813], [1.587, 0.896, 30.425], [1.681, 0.868, 26.947], [-1.591, 4.611, 27.679], [-1.661, 4.658, 29.615], [-0.009, 3.709, 30.492], [-0.014, 3.78, 26.957], [3.17, 1.821, 27.713], [3.172, 1.826, 29.707], [4.78, 0.911, 30.379], [4.679, 0.882, 26.998], [1.581, 4.603, 27.672], [1.665, 4.644, 29.626], [3.195, 3.693, 30.313], [3.185, 3.666, 27.061]]}, "superlattice_after_relaxing": {"cell_A": [[6.364, 0.0, 0.0], [-3.182, 5.511, 0.0], [0.0, 0.0, 31.766]], "symbols": ["Ga", "N", "Ga", "N", "Ga", "N", "Ga", "N", "Ga", "N", "Ga", "N", "Ga", "N", "Ga", "N", "Ga", "N", "Ga", "N", "Ga", "N", "Ga", "N", "Ga", "N", "Ga", "N", "Ga", "N", "Ga", "N", "Ga", "N", "Ga", "N", "Ga", "N", "Ga", "N", "Ga", "N", "Ga", "N", "Ga", "N", "Ga", "N", "In", "N", "Ga", "N", "Ga", "N", "Ga", "N", "Ga", "N", "In", "N", "Ga", "N", "Ga", "N", "Ga", "N", "Ga", "N", "In", "N", "Ga", "N", "Ga", "N", "Ga", "N", "In", "N", "Ga", "N", "In", "N", "Ga", "N", "Ga", "N", "In", "N", "Ga", "N", "Ga", "N", "Ga", "N", "Ga", "N"], "positions_A": [[-0.008, 1.798, 1.278], [-0.005, 1.813, 3.229], [1.588, 0.911, 3.877], [1.593, 0.894, 0.607], [-0.002, 1.835, 6.465], [0.001, 1.84, 8.413], [1.59, 0.922, 9.061], [1.591, 0.916, 5.824], [0.003, 1.847, 11.666], [0.005, 1.851, 13.625], [1.616, 0.927, 14.232], [1.592, 0.928, 11.01], [-1.619, 4.583, 1.302], [-1.608, 4.585, 3.243], [-0.004, 3.66, 3.857], [-0.007, 3.664, 0.784], [-1.59, 4.589, 6.465], [-1.588, 4.596, 8.413], [0.001, 3.676, 9.061], [-0.002, 3.669, 5.812], [-1.591, 4.599, 11.65], [-1.592, 4.6, 13.595], [0.008, 3.705, 14.246], [0.004, 3.682, 11.01], [3.175, 1.828, 1.254], [3.177, 1.83, 3.212], [4.766, 0.911, 3.878], [4.756, 0.893, 0.601], [3.18, 1.832, 6.475], [3.183, 1.838, 8.42], [4.776, 0.922, 9.06], [4.768, 0.916, 5.824], [3.186, 1.851, 11.643], [3.19, 1.86, 13.584], [4.76, 0.926, 14.24], [4.779, 0.928, 11.009], [1.606, 4.584, 1.301], [1.599, 4.586, 3.243], [3.178, 3.66, 3.888], [3.175, 3.664, 0.567], [1.586, 4.589, 6.465], [1.59, 4.596, 8.413], [3.183, 3.679, 9.052], [3.18, 3.667, 5.832], [1.598, 4.6, 11.65], [1.605, 4.602, 13.596], [3.189, 3.683, 14.264], [3.185, 3.685, 10.997], [0.014, 1.843, 16.908], [0.022, 1.76, 18.999], [1.594, 0.903, 19.607], [1.701, 0.885, 16.158], [0.0, 1.806, 22.334], [-0.013, 1.817, 24.348], [1.584, 0.899, 25.027], [1.514, 0.856, 21.586], [-1.583, 4.622, 16.863], [-1.657, 4.664, 18.806], [-0.001, 3.717, 19.672], [0.01, 3.797, 16.183], [-1.614, 4.594, 22.34], [-1.624, 4.584, 24.329], [-0.03, 3.672, 25.02], [-0.077, 3.626, 21.785], [3.187, 1.837, 16.905], [3.184, 1.836, 18.904], [4.79, 0.923, 19.575], [4.682, 0.885, 16.172], [3.193, 1.853, 22.332], [3.176, 1.845, 24.461], [4.76, 0.921, 25.077], [4.871, 0.964, 21.506], [1.602, 4.617, 16.875], [1.68, 4.656, 18.829], [3.205, 3.701, 19.51], [3.19, 3.678, 16.231], [1.649, 4.603, 22.398], [1.598, 4.586, 24.513], [3.19, 3.669, 25.107], [3.294, 3.737, 21.452], [-0.001, 1.825, 27.742], [-0.008, 1.731, 29.836], [1.592, 0.897, 30.412], [1.673, 0.86, 26.963], [-1.605, 4.601, 27.689], [-1.691, 4.647, 29.635], [-0.008, 3.71, 30.446], [-0.023, 3.77, 26.977], [3.167, 1.819, 27.708], [3.169, 1.825, 29.701], [4.751, 0.895, 30.401], [4.672, 0.875, 26.998], [1.581, 4.598, 27.665], [1.67, 4.644, 29.62], [3.17, 3.677, 30.345], [3.179, 3.66, 27.059]]}, "run_times": ["r²SCAN+rVV10 relaxation of a strained layer in VASP, 2 runs (4 to 32 atoms): 84 to 1,877 s each on 16 vCPUs (Intel Xeon).", "r²SCAN and HSE06 levels of a strained layer in VASP, 2 runs (4 to 32 atoms): 319 to 3,536 s each on 16 vCPUs (AMD EPYC).", "r²SCAN levels of a strained layer, without and with spin–orbit coupling, in VASP, 2 runs (4 to 32 atoms): 88 to 1,891 s each on 16 vCPUs (AMD EPYC).", "r²SCAN relaxation of the superlattice in VASP, 2 runs (96 atoms): 2,758 to 3,136 s each on 60 vCPUs (AMD EPYC, Intel Xeon)."]}